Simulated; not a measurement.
{"formula": "AgAuSe2", "space_group": "C2/m", "property": "Bader charges", "method": {"name": "r²SCAN, with Bader's analysis of the density", "program": "our DFT code", "known_error": "In our tests on over 100 crystals, our DFT code's and VASP's mean charges of an element differed by 0.01 e in the median, and by about 0.3 e at most, in perchlorates, where our DFT code's match a calculation with all the electrons."}, "notes": ["A Bader charge is not an oxidation state: in a salt it's usually smaller, and in an alloy it also counts how the atoms share the space.", "Our own script averages the atoms' charges, and gives any maximum of the density on a bond between two like atoms of a non-metal or metalloid to those atoms.", "Electrons between the atoms, as in an electride, count as an atom's unless the density has a maximum there.", "The values leave out spin–orbit coupling.", "The remaining notes are on the crystal's structure and ground state.", "r²SCAN puts Cu's and Ag's filled d levels too high, so such a compound's gap is typically 0.6 to 1.1 eV too narrow, and can close."], "structure": {"cell": {"a": 8.01, "b": 3.721, "c": 6.772, "beta": 113.12}, "sites": [["Ag", "2a", 0, 0, 0], ["Au", "2d", 0, 0.5, 0.5], ["Se", "4i", 0.167, 0, 0.7467]], "relaxed_in": "r²SCAN", "starting_structure": "a calculated one from the Alexandria database"}, "values": {"mean_charges_e": {"Ag": 0.35, "Au": 0.17, "Se": -0.26}, "mean_basin_volumes_Å3": {"Ag": 21.3, "Au": 22.8, "Se": 24.4}}, "ground_state": {"method": "r²SCAN", "program": "our DFT code", "energy_above_hull_meV_per_atom": 0, "magnetic_order": "none"}, "run_times": {"this_property": ["Our DFT code, r²SCAN single point with Bader charges (4 atoms, 2,268 k-points): 14 s on 16 vCPUs (AMD EPYC)."]}}